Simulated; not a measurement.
{"formula": "Cs2HgCl4", "space_group": "Pnma", "property": "refractive index and optical absorption", "method": {"name": "r²SCAN+rVV10 by independent particles, moved to HSE06's gap, without excitons, local fields, phonons or spin–orbit coupling", "program": "dft", "known_error": "In our tests on 54 crystals with direct gaps over 1.2 eV, it missed the refractive index measured below the gap by 3% on average, while Abbe numbers were about a quarter too high, and absorption near the edge was often only half the measured."}, "notes": ["If p, d or f levels of Hg form a band edge, spin–orbit coupling mixes them, which can shrink the spread between polarisations.", "The onsets rest on HSE06's gap, which is too narrow in such halides, and leave out excitons, which lower a real edge and so take back part of that error. In our tests on five, that gap lay from 1.5 eV under the measured edge of absorption to 0.3 above it.", "The remaining notes are on the crystal's structure and ground state.", "The gap of a halide in r²SCAN+rVV10 is typically 25 to 35% too narrow, by our tests."], "structure": {"cell": {"a": 9.87, "b": 7.431, "c": 13.136}, "sites": [["Cs", "4c", 0.0187, 0.25, 0.1714], ["Cs", "4c", 0.3848, 0.25, 0.9145], ["Hg", "4c", 0.2877, 0.25, 0.577], ["Cl", "4c", 0.0351, 0.25, 0.9024], ["Cl", "4c", 0.1778, 0.25, 0.4036], ["Cl", "8d", 0.1729, 0.517, 0.6545]], "relaxed_in": "r²SCAN+rVV10", "starting_structure": "a calculated one from the Materials Project"}, "values": {"refractive_index_at_long_wavelengths": 1.72, "electronic_permittivity": 2.96, "refractive_index_at_589_nm": 1.75, "refractive_index_at_589_nm_by_polarisation": {"along a": 1.78, "along b": 1.75, "along c": 1.73}, "birefringence_at_long_wavelengths": 0.047, "birefringence_at_589_nm": 0.051, "abbe_number": 29, "onset_of_direct_absorption_at_1_per_μm_eV": 4.27, "onset_above_band_gap_eV": 0.03, "onset_of_direct_absorption_at_10_per_μm_eV": 4.67, "direct_absorption_at_589_nm_per_μm": 0, "efficiency_of_an_ideal_solar_cell_0.5_μm_thick_by_direct_absorption_percent": 0.0}, "ground_state": {"method": "r²SCAN+rVV10", "program": "dft", "energy_above_hull_meV_per_atom": 17, "magnetic_order": "none"}, "notes_on_the_results": {"notes": ["Every transition is moved up by 0.89 eV, which makes the least direct gap 4.23 eV, as in HSE06. That is also its band gap.", "The transition across r²SCAN+rVV10's least direct gap, at Γ, is allowed: its Kane energy 2|p|²/m is 1.30 eV, as a mean over polarisations (0.00 along a, 3.9 along b and 0.00 along c).", "Some polarisation reaches 1 per μm at 4.23 eV, and at 4.53 eV all of them do, a spread of 0.30 eV. By axis, it is first reached at 4.53 eV along a, 4.23 eV along b and 4.45 eV along c.", "Up to 11 eV, the mean ε₂, smoothed by 0.1 eV, has peaks of 2.4 at 5.2 eV, 1.7 at 6.6 eV, 3.6 at 8.9 eV and 4.4 at 10.2 eV.", "The remaining notes are on the crystal's structure and ground state.", "The crystal lies 17 meV per atom above another structure of this formula, one built by analogy with a form of Cs₂CdCl₄, in space group I4/mmm."]}, "run_times": {"this_property": ["HSE06 single point with band energies (28 atoms, 8 k-points, bands at 4 k-points): 28 s on 32 vCPUs (AMD EPYC).", "r²SCAN+rVV10 single point with independent-particle optics (28 atoms, 24 k-points, 296 bands, k·p interpolation between the k-points): 56 s on 16 vCPUs (AMD EPYC).", "r²SCAN+rVV10 single point with independent-particle optics (28 atoms, 24 k-points, 1 k-point for the optics, 66 empty bands): 27 s on 16 vCPUs (AMD EPYC).", "Together these used 37 vCPU-minutes."]}}